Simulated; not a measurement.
{"formula": "Ni3PtSi4", "space_group": "P2_1/m", "property": "dilute substitutional solute", "of": {"solute": "As"}, "method": {"name": "r²SCAN supercell, relaxed in a fixed cell and corrected for its strain", "program": "dft", "known_error": "In pure non-magnetic metals, plain r²SCAN missed 22 measured heats of solution by 0.13 eV on average and up to 0.5, 32 changes of volume by 0.6 Å³ and up to 3.8, with transition metals' the worst, and 18 bindings with a vacancy by 0.07 eV and up to 0.2, and all three heats at saturation were 0.3 to 0.7 eV too high; no compound was checked."}, "notes": ["One atom of As took the place of one of Si or Ni or Pt in a supercell of 96 atoms that repeats every 10.4 Å, and the atoms were relaxed in the fixed cell. Each of eight unlike sites was calculated.", "No site between the atoms was calculated. Each relaxation kept its starting symmetry, so a lower form with less would have been missed. Zero-point motion and the entropy of vibrations are left out.", "An element's sites are numbered in the order in which the structure lists them.", "The values leave out spin–orbit coupling."], "structure": {"cell": {"a": 5.217, "b": 3.423, "c": 11.401, "beta": 90.28}, "sites": [["Ni", "2e", 0.0028, 0.25, 0.3506], ["Ni", "2e", 0.5063, 0.25, 0.9011], ["Ni", "2e", 0.5065, 0.25, 0.4096], ["Pt", "2e", 0.0048, 0.25, 0.8423], ["Si", "2e", 0.1781, 0.25, 0.5401], ["Si", "2e", 0.2009, 0.25, 0.0415], ["Si", "2e", 0.6632, 0.25, 0.219], ["Si", "2e", 0.676, 0.25, 0.6957]], "relaxed_in": "r²SCAN", "starting_structure": "an ordered model of a disordered alloy, made by putting other elements into a structure from the Materials Project or the Crystallography Open Database and relaxing it with the learned potential PET-OMat"}, "values": {"replaces": "Si", "site": ["Si", "2e", 0.1781, 0.25, 0.5401], "heat_of_solution_from_its_element_eV": 0.37, "chemical_potential_of_the_replaced_atom_for_that_heat_from_its_element_eV": -0.31, "heat_of_solution_at_saturation_eV": 0.72, "change_of_volume_Å3_per_solute_atom": 3.7}, "ground_state": {"method": "r²SCAN", "program": "dft", "energy_above_hull_meV_per_atom": 6, "magnetic_order": "none"}, "notes_on_the_results": {"notes": ["Its heat of solution on Si1 is 0.37 eV, counted from black As (space group Cmce, not its usual form). That is for the growth of the host that favours the solute most, with a chemical potential, counted from the element at 0 K, of −0.31 eV for Si, in equilibrium with solid NiPtSi₂ (structure by analogy) and solid Ni₂Si from the Materials Project. It would be 0.48 eV on Si3, 0.56 eV on Si4, 0.72 eV on Si2, 2.67 eV on Ni2, 2.77 eV on Pt, 2.82 eV on Ni1 and 3.00 eV on Ni3, in the growth that favours each. So those differences aren't site preferences. In a growth in which the host is poorest in Si, the As prefers the site of Si1 to that of Ni2 by 2.50 eV. In a growth in which the host is poorest in Ni, the As prefers the site of Si1 to that of Ni2 by 2.08 eV. In a growth in which the host is poorest in Pt, the As prefers the site of Si1 to that of Ni2 by 2.08 eV. At saturation the heat on Si1 is 0.72 eV, with chemical potentials, counted from the elements at 0 K, of −0.34 eV for As and −0.31 eV for Si, in equilibrium with solid NiSi from the Materials Project, solid PtAs₂ from the Materials Project and solid Ni₂Si from the Materials Project. The higher that is, the less dissolves.", "Relaxing moves the nearest atoms: 6 Ni by 0.03 Å outwards on average; 2 Si by 0.06 Å outwards on average. By the cell's stress and the host's bulk modulus, each atom of As would swell the crystal by 3.7 Å³, or 29% of a mean atom's volume. No moment was put on the solute."]}, "run_times": {"this_property": ["Choice of a supercell: 2 s on 16 vCPUs (Intel Xeon).", "r²SCAN single point, 19 runs: from 23 s (16 atoms, 720 k-points) to 7.1 min (96 atoms, 120 k-points) on 16 vCPUs (AMD EPYC), summing to 81 min.", "r²SCAN relaxation in a fixed cell, 16 runs (96 atoms, 3×3×3 k-mesh): from 2.4 min (4 steps) to 5.3 min (7 steps) on 16 vCPUs (AMD EPYC), summing to 51 min.", "Together these used 35 vCPU-hours.", "Its runs, timed or not, include those on the perfect crystal, but not any shared ones behind its elements' energies and its competing phases."]}}